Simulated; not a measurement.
{"formula": "KLiSnAs2", "space_group": "C2/m", "property": "spin–orbit splittings at the band edges", "method": {"name": "r²SCAN with spin–orbit coupling", "program": "dft", "known_error": "In our tests on 11 semiconductors with no atom heavier than tellurium, r²SCAN's split-off energies were typically 5% under the measured ones (in Carrier and Wei, arXiv:cond-mat/0403409), while its gaps are usually too narrow, and its spin splittings have had only one test against measurement (Sakano et al., arXiv:1205.3005)."}, "notes": ["The bands, and so the gap, were made self-consistent with spin–orbit coupling, with no atom moved.", "The crystal has an inversion, which with time reversal keeps every level twofold, so no band's spins are split.", "Coordinates of k are in the reciprocal axes of the conventional cell."], "caution": "The crystal's structure or ground state is in some doubt; see the notes after the results.", "values": {"r²SCAN_gap_without_the_coupling_eV": 0.25, "r²SCAN_gap_with_the_coupling_eV": 0.25, "valence_top_at": "near k = (1, 0, −0.33)", "conduction_bottom_at": "Γ", "valence_spin_splitting_meV": 0, "valence_spin_splitting_coefficient_α_eV_Å": 0, "conduction_spin_splitting_meV": 0, "conduction_spin_splitting_coefficient_α_eV_Å": 0}, "structure": {"cell": {"a": 13.636, "b": 4.244, "c": 9.688, "beta": 100.1}, "sites": [["K", "4i", 0.1446, 0, 0.1692], ["Li", "4i", 0.1843, 0, 0.5647], ["Sn", "4i", 0.4384, 0, 0.3248], ["As", "4i", 0.1334, 0, 0.8246], ["As", "4i", 0.3728, 0, 0.5685]], "relaxed_in": "r²SCAN+rVV10", "starting_structure": "a calculated one from the Alexandria database"}, "ground_state": {"method": "r²SCAN+rVV10", "program": "dft", "energy_above_hull_meV_per_atom": 14, "magnetic_order": "none"}, "notes_on_the_results": {"notes": ["Without the coupling, neither edge is a threefold level that lies clear of the other bands, so no split-off energy is given.", "The remaining notes are on the crystal's structure and ground state.", "In r²SCAN+rVV10, a gap as narrow as this crystal's is often half the real one, or less."]}, "run_times": {"this_property": ["r²SCAN single point, 2 runs (10 atoms): 9 s (36 k-points) and 21 s (144 k-points) on 4 vCPUs (Intel Xeon).", "r²SCAN single point with band energies (10 atoms, 96 k-points, bands at 139 k-points): 11 s on 16 vCPUs (Intel Xeon).", "r²SCAN single point with band energies (10 atoms, 96 k-points, bands at 27 k-points): 21 s on 4 vCPUs (Intel Xeon).", "r²SCAN+SOC single point with band energies (10 atoms, 60 k-points, with a search for the band edges over many further k-points): 9 s on 16 vCPUs (AMD EPYC).", "Together these used 8.7 vCPU-minutes."]}}